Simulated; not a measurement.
{"formula": "La4NTeSe2", "space_group": "Cmcm", "property": "relaxed structure and formation energy", "method": {"name": "r²SCAN+rVV10", "program": "dft"}, "notes": ["A learned potential took the relaxation's first steps, and DFT finished it. No distortion of lower symmetry was looked for, except any that an order of spins or orbitals brings, so the crystal may be unstable against one.", "The values with spin–orbit coupling rest on a further run, with no atom moved. All the others leave it out.", "The hull is built from a list of measured and predicted phases of these elements, in the same method. Most of those were relaxed by a learned potential and then loosely by DFT, which in a few left the potential's cell as it was.", "The states at the Fermi level are averaged over about 0.1 eV.", "A label such as La1 counts that element's sites, in the structure's order.", "Our list of phases has no other structure of this formula, so none was compared."], "caution": "Some of these results are doubtful; see the notes after them.", "values": {"formation_energy_eV_per_atom": -1.942, "energy_above_hull_meV_per_atom": 72, "cohesive_energy_eV_per_atom": 5.65, "band_gap_eV": 0.0, "states_at_fermi_level_per_eV_per_atom": 0.68, "unenhanced_sommerfeld_coefficient_mJ_per_K2_per_mol_of_atoms": 1.6, "density_g_per_cm3": 6.24, "volume_Å3_per_atom": 28.45, "magnetic_order": "none", "list_of_orders": [{"order": "parallel spins", "energy_meV_per_magnetic_atom": -8.0}, {"order": "no moments", "energy_meV_per_magnetic_atom": 0}], "formation_energy_with_spin_orbit_eV_per_atom": -1.941, "band_gap_with_spin_orbit_eV": 0.0, "states_at_fermi_level_with_spin_orbit_per_eV_per_atom": 0.68, "dimensions_of_bonding": 3, "is_polar": false, "nearest_neighbours_Å": {"La–N": 2.31, "La–Se": 3.01, "La–Te": 3.35}, "neighbours": {"La1": "4 Se at 3.01 Å and 2 Te at 4.05 Å [LaSe₄Te₂ octahedron, uneven bonds, angles 87 to 93°]", "La2": "2 N at 2.44 Å (118° apart), 2 Se at 3.02 Å, 2 Te at 3.35 Å and 4 La at 3.84 Å", "La3": "1 N at 2.31 Å, 3 Se (2 at 3.05 and 1 at 3.09 Å), 2 Te at 3.37 Å and 3 La (1 at 3.73 and 2 at 3.84 Å) [LaNSe₃Te₂ octahedron, angles 77 to 107°]", "N": "4 La (2 at 2.31 and 2 at 2.44 Å)", "Te": "8 La (2 at 3.35, 4 at 3.37 and 2 at 4.05 Å)", "Se": "6 La at 3.01 to 3.09 Å"}, "lowest_mixture_of_other_formulas": [{"formula": "LaSe", "space_group": "Fm-3m", "share_of_atoms": 0.5, "formation_energy_eV_per_atom": -2.274, "structure_is_from": "the Materials Project"}, {"formula": "La2NTe", "space_group": "P4/nmm", "share_of_atoms": 0.5, "formation_energy_eV_per_atom": -1.756, "structure_is_by_analogy": true}], "energy_above_that_mixture_meV_per_atom": 72}, "structure": {"cell": {"a": 4.187, "b": 14.229, "c": 15.279}, "sites": [["La", "4a", 0, 0, 0], ["La", "4c", 0, 0.4102, 0.25], ["La", "8f", 0, 0.2746, 0.6278], ["N", "4c", 0, 0.8215, 0.25], ["Te", "4c", 0, 0.0935, 0.25], ["Se", "8f", 0, 0.3613, 0.0574]], "relaxed_in": "r²SCAN+rVV10", "before_relaxation": {"source": "a calculated one from the Alexandria database", "space_group": "Cmcm", "cell": {"a": 4.193, "b": 14.302, "c": 15.396}, "sites": [["La", "4a", 0, 0, 0], ["La", "4c", 0, 0.4098, 0.25], ["La", "8f", 0, 0.2742, 0.6282], ["N", "4c", 0, 0.8212, 0.25], ["Te", "4c", 0, 0.0939, 0.25], ["Se", "8f", 0, 0.3615, 0.0573]]}}, "notes_on_the_results": {"notes": ["Through its 2 Te and 4 Se, La1 shares edges with 12 La, and corners with 10 La (La–Se/Te–La 135 to 176°). Through its 2 N, 2 Te and 2 Se, La2 shares edges with 12 La, and corners with 6 La (La–Se/Te–La 145 to 170°). Through its 1 N, 2 Te and 3 Se, La3 shares a face with 1 La, edges with 10 La, and corners with 9 La (La–Te/Se–La 112 to 176°).", "The formation energy is relative to double hcp La, N₂ molecules, trigonal Te and trigonal Se.", "This is the lowest state found from eight collinear starts. The list's distances and energies, per magnetic atom, are from rougher runs with fewer k-points, on the structure relaxed from parallel spins. With the two compared states relaxed and with the full k-points, the lowest of them loses its moments. The atoms that count as magnetic here are 1/4 of the La."], "on_the_method": {"known_error": "On compounds with a large volume per atom in our tests, it missed measured formation enthalpies by 0.06 eV per atom and volumes by 1.7% on average. Its competing phases and elements may have used any of our builds. Put on one zero, their energies agreed within 0.13 meV per atom in nine of ten, but about one magnetic run in fifty ended in another state."}}, "run_times": {"relaxation_and_ground_state": ["The learned potential PET-MAD, first guess at the structure, which DFT may not use (16 atoms): 11 s on 4 vCPUs (Intel Xeon).", "r²SCAN+rVV10 single point, 2 runs (16 atoms): 16 s (80 k-points, light settings) and 35 s (24 k-points, spin-polarised) on 4 vCPUs (AMD EPYC).", "r²SCAN+rVV10 single point, 10 runs: from 6 s (16 atoms, 96 k-points, light settings) to 52 s (32 atoms, 40 k-points, spin-polarised, light settings) on 16 vCPUs, summing to 3.9 min.", "r²SCAN+rVV10 relaxation, 4 runs (16 atoms, 96 k-points, spin-polarised): from 30 s (2 steps) to 45 s (5 steps) on 16 vCPUs, summing to 2.5 min.", "r²SCAN+rVV10 single point with band energies (16 atoms, 180 k-points, bands at 130 k-points): 29 s on 16 vCPUs (AMD EPYC).", "r²SCAN+rVV10 single point with density of states (16 atoms, 40 k-points, 320-point k-mesh for the density of states): 37 s on 16 vCPUs (Intel Xeon).", "r²SCAN+rVV10+SOC single point with density of states (16 atoms, 40 k-points, 320-point k-mesh for the density of states): 69 s on 16 vCPUs (AMD EPYC).", "Together these used 2.4 vCPU-hours."]}}